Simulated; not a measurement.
{"formula": "Zr2GaP", "space_group": "P2_1/m", "property": "relaxed structure and formation energy", "method": {"name": "r²SCAN", "program": "dft", "known_error": "On compounds other than oxides and halides in our tests, it missed measured formation enthalpies by 0.06 eV per atom and volumes by 1.6% on average. Its competing phases and elements may have used any of our builds. Put on one zero, their energies agreed within 0.13 meV per atom in nine of ten, but about one magnetic run in fifty ended in another state."}, "notes": ["A learned potential took the relaxation's first steps, and DFT finished it. No distortion of lower symmetry was looked for, except any that an order of spins or orbitals brings, so the crystal may be unstable against one.", "The hull is built from a list of measured and predicted phases of these elements, in the same method. Most of those were relaxed by a learned potential and then loosely by DFT, which in a few left the potential's cell as it was.", "In our tests the cohesive energies of 22 transition metals missed by 0.4 eV per atom on average, and a compound carries its elements' errors in proportion.", "The states at the Fermi level are averaged over about 0.1 eV.", "A label such as Zr1 counts that element's sites, in the structure's order."], "structure": {"cell": {"a": 5.357, "b": 3.735, "c": 7.568, "beta": 110.22}, "sites": [["Zr", "2e", 0.1993, 0.25, 0.4196], ["Zr", "2e", 0.7298, 0.25, 0.9365], ["Ga", "2e", 0.6167, 0.25, 0.2924], ["P", "2e", 0.1266, 0.25, 0.793]], "relaxed_in": "r²SCAN", "before_relaxation": {"source": "a calculated one from the Alexandria database", "space_group": "P2_1/m", "cell": {"a": 5.381, "b": 3.756, "c": 7.585, "beta": 110.25}, "sites": [["Zr", "2e", 0.1969, 0.25, 0.4185], ["Zr", "2e", 0.7307, 0.25, 0.9377], ["Ga", "2e", 0.6149, 0.25, 0.2928], ["P", "2e", 0.1267, 0.25, 0.7928]]}}, "values": {"formation_energy_eV_per_atom": -1.045, "energy_above_hull_meV_per_atom": 97, "cohesive_energy_eV_per_atom": 5.45, "band_gap_eV": 0.0, "states_at_fermi_level_per_eV_per_atom": 0.29, "unenhanced_sommerfeld_coefficient_mJ_per_K2_per_mol_of_atoms": 0.69, "density_g_per_cm3": 6.62, "volume_Å3_per_atom": 17.76, "magnetic_order": "none", "dimensions_of_bonding": 3, "is_polar": false, "nearest_neighbours_Å": {"Ga–P": 2.53, "Zr–P": 2.68}, "neighbours": {"Zr1": "3 P (2 at 2.68 and 1 at 2.98 Å), 4 Ga (1 at 2.72, 2 at 2.78 and 1 at 2.93 Å) and 9 Zr at 3.37 to 3.74 Å", "Zr2": "4 P (2 at 2.68, 1 at 2.70 and 1 at 3.03 Å), 3 Ga (2 at 2.78 and 1 at 2.96 Å) and 9 Zr at 3.30 to 3.74 Å", "Ga": "2 P at 2.53 Å and 7 Zr at 2.72 to 2.96 Å", "P": "2 Ga at 2.53 Å and 7 Zr at 2.68 to 3.03 Å"}, "shortest_distances_of_other_pairs_Å": {"Ga–Ga": 3.74}, "lowest_mixture_of_other_formulas": [{"formula": "ZrGa", "space_group": "I4_1/amd", "share_of_atoms": 0.5, "formation_energy_eV_per_atom": -0.724, "structure_is_from": "the Materials Project"}, {"formula": "ZrP", "space_group": "P6_3/mmc", "share_of_atoms": 0.5, "formation_energy_eV_per_atom": -1.557, "structure_is_from": "the Materials Project"}], "energy_above_that_mixture_meV_per_atom": 96}, "notes_on_the_results": {"notes": ["Through its 3 P, Zr1 shares edges with 3 Zr, and corners with 12 Zr (Zr–P–Zr 79 to 154°). Through its 4 P, Zr2 shares edges with 5 Zr, and corners with 14 Zr (Zr–P–Zr 79 to 154°). That count leaves out Ga.", "The formation energy is relative to ω-Zr (lower in r²SCAN than its usual form), α-Ga and black P (measured enthalpies usually start from red P or else from white P, which lies higher).", "The crystal lies 97 meV per atom above another structure of this formula, one built by analogy with a form of La₂GaP, in space group Cmcm. That structure has a formation energy of −1.142 eV per atom and 19.0 Å³ per atom, and is listed with 8 atoms in its primitive cell. On its own mesh of k-points, that structure's gap is zero in r²SCAN.", "No lower state came from starting with parallel spins.", "Its electrons could fill whole bands, but these overlap the next by at least 1.08 eV."]}, "run_times": {"relaxation_and_ground_state": ["The learned potential PET-MAD, first guess at the structure, which DFT may not use (8 atoms): 10 s on 4 vCPUs (AMD EPYC).", "r²SCAN single point, 4 runs (8 atoms): from 14 s (240 k-points, light settings) to 27 s (240 k-points, spin-polarised, light settings) on 4 vCPUs (Intel Xeon), summing to 78 s.", "r²SCAN single point (8 atoms, 630 k-points): 9 s on 16 vCPUs (Intel Xeon).", "r²SCAN relaxation (8 atoms, 270 k-points, 5 steps): 10 s on 16 vCPUs (Intel Xeon).", "r²SCAN single point with band energies (8 atoms, 320 k-points, bands at 416 k-points): 15 s on 16 vCPUs (Intel Xeon).", "Together these used 15 vCPU-minutes."]}}